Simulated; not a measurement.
{"formula": "Ba4Te2SeS", "space_group": "P2/m", "property": "relaxed structure and formation energy", "method": {"name": "r²SCAN+rVV10", "program": "dft", "known_error": "On compounds with a large volume per atom in our tests, it missed measured formation enthalpies by 0.06 eV per atom and volumes by 1.7% on average. Its competing phases and elements may have used one too. Put on one zero, their energies agreed within 0.13 meV per atom in nine of ten, but about one magnetic run in fifty ended in another state."}, "notes": ["A learned potential took the relaxation's first steps, and DFT finished it. No distortion of lower symmetry was looked for, except any that an order of spins or orbitals brings, so the crystal may be unstable against one.", "The values with spin–orbit coupling rest on a further run, with no atom moved. All the others leave it out.", "The hull is built from a list of measured and predicted phases of these elements, in the same method. Most of those were relaxed by a learned potential and then loosely by DFT, which in a few left the potential's cell as it was.", "A label such as Ba1 counts that element's sites, in the structure's order.", "Our list of phases has no other structure of this formula, so none was compared.", "The gap in r²SCAN+rVV10 is typically 20 to 30% too narrow, by our tests.", "With spin–orbit coupling a gap in r²SCAN+rVV10 is usually too narrow, so it needn't be nearer the real one than the gap without."], "structure": {"cell": {"a": 8.259, "b": 4.767, "c": 8.297, "beta": 109.37}, "sites": [["Ba", "2m", 0.2479, 0, 0.7322], ["Ba", "2n", 0.2603, 0.5, 0.27], ["Te", "1a", 0, 0, 0], ["Te", "1e", 0.5, 0.5, 0], ["Se", "1f", 0, 0.5, 0.5], ["S", "1g", 0.5, 0, 0.5]], "relaxed_in": "r²SCAN+rVV10", "before_relaxation": {"source": "a calculated one from the Alexandria database", "space_group": "P2/m", "cell": {"a": 8.346, "b": 4.815, "c": 8.395, "beta": 109.33}, "sites": [["Ba", "2m", 0.248, 0, 0.7328], ["Ba", "2n", 0.2604, 0.5, 0.2696], ["Te", "1a", 0, 0, 0], ["Te", "1e", 0.5, 0.5, 0], ["Se", "1f", 0, 0.5, 0.5], ["S", "1g", 0.5, 0, 0.5]]}}, "values": {"formation_energy_eV_per_atom": -2.243, "energy_above_hull_meV_per_atom": 24, "cohesive_energy_eV_per_atom": 4.7, "band_gap_eV": 1.91, "gap_is_direct": true, "least_direct_gap_eV": 1.91, "density_g_per_cm3": 4.93, "volume_Å3_per_atom": 38.52, "magnetic_order": "none", "formation_energy_with_spin_orbit_eV_per_atom": -2.24, "band_gap_with_spin_orbit_eV": 1.68, "least_direct_gap_with_spin_orbit_eV": 1.68, "dimensions_of_bonding": 3, "is_polar": false, "nearest_neighbours_Å": {"Ba–S": 3.27, "Ba–Se": 3.31, "Ba–Te": 3.45}, "neighbours": {"Ba1": "1 S at 3.27 Å, 2 Se at 3.31 Å and 3 Te (2 at 3.45 and 1 at 3.49 Å) [BaSSe₂Te₃ octahedron]", "Ba2": "2 S at 3.28 Å, 1 Se at 3.31 Å and 3 Te (1 at 3.45 and 2 at 3.48 Å) [BaS₂SeTe₃ octahedron, angles 86 to 93°]", "Te1": "6 Ba (4 at 3.48 and 2 at 3.49 Å)", "Te2": "6 Ba at 3.45 Å", "Se": "6 Ba at 3.31 Å", "S": "6 Ba (2 at 3.27 and 4 at 3.28 Å)"}, "lowest_mixture_of_other_formulas": [{"formula": "BaTe", "space_group": "Fm-3m", "share_of_atoms": 0.5, "formation_energy_eV_per_atom": -2.114, "structure_is_from": "the Materials Project"}, {"formula": "BaS", "space_group": "Fm-3m", "share_of_atoms": 0.25, "formation_energy_eV_per_atom": -2.448, "structure_is_from": "the Materials Project"}, {"formula": "BaSe", "space_group": "Fm-3m", "share_of_atoms": 0.25, "formation_energy_eV_per_atom": -2.395, "structure_is_from": "the Materials Project"}], "energy_above_that_mixture_meV_per_atom": 24}, "notes_on_the_results": {"notes": ["Through its 3 Te, 2 Se and 1 S, Ba1 shares edges with 12 Ba, and corners with 6 Ba (Ba–S/Se/Te–Ba 180°). Through its 3 Te, 1 Se and 2 S, Ba2 shares edges with 12 Ba, and corners with 6 Ba (Ba–S/Se/Te–Ba 180°).", "The formation energy is relative to bcc Ba, trigonal Te, trigonal Se and orthorhombic S₈.", "No moments survive from a start with parallel spins.", "The band gap is direct, at Γ. The conduction bands are as low at the zone-boundary point k = (0.5, 0.5, −0.5), to within 0.01 eV. Here k is in the reciprocal axes of the conventional cell."]}, "run_times": {"relaxation_and_ground_state": ["The learned potential PET-MAD, first guess at the structure, which DFT may not use (8 atoms): 13 s on 4 vCPUs (AMD EPYC).", "r²SCAN+rVV10 single point, 2 runs (8 atoms): 8 s (16 k-points) and 14 s (32 k-points, spin-polarised) on 4 vCPUs (AMD EPYC).", "r²SCAN+rVV10 relaxation (8 atoms, 32 k-points, 4 steps): 16 s on 4 vCPUs (AMD EPYC).", "r²SCAN+rVV10 relaxation (8 atoms, 120 k-points, 3 steps): 12 s on 16 vCPUs (AMD EPYC).", "r²SCAN+rVV10 single point with band energies (8 atoms, 32 k-points, bands at 94 k-points): 10 s on 16 vCPUs (AMD EPYC).", "r²SCAN+rVV10 single point with band energies (8 atoms, 32 k-points, bands at 23 k-points): 13 s on 4 vCPUs (AMD EPYC).", "r²SCAN+rVV10+SOC single point with band energies, 2 runs (8 atoms, 16 k-points): 10 s (bands at 12 k-points) and 11 s (with a search for the band edges over many further k-points) on 16 vCPUs (AMD EPYC).", "Together these used 16 vCPU-minutes."]}}